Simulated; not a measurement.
{"formula": "LiAl3", "space_group": "Pm-3m", "property": "the elastic constants, and the bulk, shear and Young's moduli", "method": {"name": "small strains, starting from the crystal as relaxed in r²SCAN+D3", "program": "our DFT code", "run_in": "r²SCAN+D3", "as_run": ["Our DFT code strained the relaxed crystal, in r²SCAN+D3."], "in_general": "The cell is strained slightly along each independent direction, its atoms are relaxed, and the elastic constants are read from the stresses, in the ground state's own method and magnetic order. The moduli are Hill's means for a dense polycrystal at 0 K. They say how a perfect crystal gives at first, and nothing of when it yields or breaks. Our DFT code, VASP or ABINIT gives the forces and stresses, and our own scripts fit the constants to them. Outside our DFT code they also relax the atoms, and they correct VASP's stress for its cutoff."}, "notes": ["Our DFT code strained the relaxed crystal, in r²SCAN+D3."], "values": {"bulk_modulus_in_GPa": 73, "shear_modulus_in_GPa": 53, "Young's_modulus_in_GPa": 128}, "structure": {"cell": {"a": 3.972}, "sites": [["Li", "1a", 0, 0, 0], ["Al", "3c", 0, 0.5, 0.5]], "relaxed_in": "r²SCAN+D3", "starting_structure": "a calculated one from the Materials Project"}, "notes_on_the_results": {"notes": ["Elastic constants in GPa (atoms relaxed under strains of about 2%): C₁₁ = 153, C₁₂ = 33.6, C₄₄ = 49.2.", "A polycrystal, by Hill's mean: bulk modulus 73.4 GPa, shear modulus 53.1 GPa, Young's modulus 128 GPa, Poisson's ratio 0.21."]}, "run_times": {"this_calculation": ["Our DFT code, r²SCAN+D3 relaxation in a fixed cell for the elastic constants, 2 runs (4 atoms, 19×19×19 k-mesh, 1 step): 8 to 15 s each on 16 vCPUs."]}}